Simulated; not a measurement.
{"material": "amorphous Ge₃₁Sb₃₀Se₃₄S₅", "nominal_atomic_percent": {"Ge": 31.0, "S": 5.0, "Sb": 30.0, "Se": 34.0}, "how_its_cells_were_made": "A learned potential (a NEP) cooled 6 melts of about 100 atoms (starting temperature 1200 K) at 0.7 K/ps, under 0.3 GPa, and another, PET-MAD, annealed them. VASP, in r²SCAN+rVV10 without spin, then relaxed each glass's atoms and volume at 0 K. The melts were cooled under a load, which was chosen to bring six trial glasses near their measured densities. So fast a quench leaves more disorder than a real glass has, and the composition may really crystallise or unmix.", "cell": "Number 2 of 6. One cell's values scatter about the glass's.", "atoms_in_the_cell": {"Ge": 31, "S": 5, "Sb": 30, "Se": 34}, "structure": {"method": "A learned potential's quench, last relaxed in r²SCAN+rVV10 by our DFT code.", "cubic_cell_side_angstrom": 14.144, "positions_angstrom": {"Ge": [[12.58, 11.71, 6.48], [2.01, 14.11, 3.74], [14.14, 6.44, 2.29], [11.63, 3.69, 2.64], [6.1, 3.97, 13.86], [4.27, 2.18, 14.07], [5.44, 10.25, 9.79], [12.06, 12.26, 0.16], [12.05, 5.49, 10.4], [10.77, 8.39, 13.21], [11.11, 12.08, 4.51], [6.86, 2.5, 7.59], [6.32, 13.96, 10.78], [13.2, 13.75, 11.16], [7.56, 5.85, 8.72], [7.3, 7.05, 12.45], [9.02, 9.52, 2.33], [0.57, 9.55, 0.46], [12.69, 12.35, 2.6], [11.79, 3.57, 5.09], [9.56, 5.91, 7.05], [14.12, 3.97, 2.31], [11.45, 7.85, 7.95], [6.3, 6.82, 6.85], [6.93, 5.22, 1.69], [8.3, 1.18, 14.14], [7.43, 13.07, 7.74], [2.95, 13.82, 12.0], [9.66, 11.82, 13.73], [7.24, 7.85, 1.58], [11.0, 12.12, 8.33]], "S": [[7.3, 11.86, 9.66], [12.63, 1.44, 10.01], [6.43, 8.67, 13.74], [10.99, 9.21, 1.36], [12.77, 0.12, 13.32]], "Sb": [[4.19, 10.26, 6.18], [9.29, 10.19, 5.13], [10.97, 2.36, 11.61], [5.99, 1.34, 3.47], [12.13, 7.27, 3.86], [1.71, 3.78, 4.45], [3.26, 2.07, 2.71], [0.9, 2.32, 6.82], [2.48, 0.03, 6.34], [13.83, 7.14, 13.93], [1.45, 3.12, 0.21], [7.94, 3.47, 3.49], [0.15, 10.26, 3.0], [3.67, 7.53, 9.51], [2.64, 11.55, 3.34], [7.27, 12.3, 5.15], [3.51, 4.71, 8.78], [2.03, 5.66, 13.09], [9.58, 0.07, 5.11], [13.68, 0.66, 2.97], [9.85, 1.66, 2.24], [0.75, 3.62, 11.42], [9.72, 0.29, 8.02], [4.06, 5.46, 6.02], [12.73, 1.12, 5.66], [2.39, 8.14, 6.99], [1.05, 10.03, 8.69], [3.81, 7.25, 1.55], [3.92, 11.72, 0.78], [9.58, 9.87, 8.1]], "Se": [[6.13, 0.45, 0.84], [9.27, 6.34, 13.52], [7.67, 7.76, 10.21], [4.78, 5.13, 2.78], [11.93, 11.84, 10.51], [12.98, 5.55, 5.7], [9.88, 3.56, 6.49], [5.57, 0.4, 8.21], [1.96, 7.43, 3.37], [8.26, 11.69, 1.53], [8.03, 6.65, 5.22], [13.85, 4.9, 9.08], [2.16, 13.55, 0.07], [13.36, 10.73, 13.04], [5.07, 2.98, 5.94], [1.29, 13.32, 10.37], [10.51, 5.79, 2.47], [1.37, 8.11, 10.54], [5.39, 5.64, 12.32], [4.08, 1.71, 11.56], [10.07, 4.2, 9.99], [0.84, 12.09, 6.34], [3.67, 11.48, 8.46], [2.81, 9.68, 13.79], [12.61, 4.32, 12.55], [9.28, 10.08, 12.2], [7.92, 2.96, 12.61], [6.32, 9.23, 7.31], [8.86, 13.69, 12.45], [4.72, 12.25, 11.73], [11.66, 7.8, 10.49], [6.04, 4.04, 9.45], [5.42, 8.82, 2.91], [13.13, 9.34, 6.7]]}}, "density": {"method": "The volume that VASP's r²SCAN+rVV10 gave after the learned potential's quench.", "known_error": "It was about 4% under the measured density in 32 chalcogenide glasses and films.", "g_per_cm3": 5.14}, "thermal_conductivity": {"method": "Calculated by the harmonic theory of Allen and Feldman, in r²SCAN+rVV10 without spin, by our plane-wave PAW DFT code. That relaxed the cell's atoms again at its volume, to 0.003 eV/Å, and found its force constants by perturbation theory, at 300 eV and Γ. They were interpolated to 4×4×4 wavevectors. The long-ranged forces of the Born charges are left out in this cell, where the filled and empty levels at that k-point, which may be a defect's, lie within 0.5 eV, and the levels there are smeared by 0.05 eV. A mode's diffusivity sums its couplings to the others by the heat flux, and we gave that sum's delta function a Gaussian's standard deviation of 0.4 meV, which is four spacings of the lower half of the modes. The modes have Bose–Einstein statistics, and the structure is frozen at every temperature. Anharmonicity, the long free paths of sound waves, any electrons' heat and a film's interfaces are left out.", "known_error": "It usually reads low, and it failed its check on changes. For about 35 chalcogenide glasses and films at room temperature, it gave a median of about 0.75 of the measured value, and 0.6 to 1.15 for eight in ten. Most bulk selenides read about 0.7, as did Ge₂Sb₂Te₅, the best-measured film, while one laboratory's films and two Te-rich glasses mostly read high. It followed the changes among bulk Ge–Ga–Se glasses, but among like tellurides it did worse than assuming none. Other temperatures are unchecked, and many such glasses soften or crystallise below 600 K.", "cautions": ["Some of these results are doubtful; see the notes after them."], "at_300_k_w_per_m_k": 0.169, "along_x_y_and_z_at_300_k_w_per_m_k": [0.185, 0.172, 0.15], "by_temperature_w_per_m_k": {"100 K": 0.154, "150 K": 0.163, "200 K": 0.166, "250 K": 0.168, "300 K": 0.169, "400 K": 0.17, "500 K": 0.17, "600 K": 0.171}, "notes_on_the_results": {"cautions": ["In this cell, some interpolated modes away from Γ are imaginary, and are left out."]}}, "run_times": ["r²SCAN+rVV10 relaxation, perturbation theory and Allen–Feldman sums in our DFT code (100 atoms): 864 s on 16 vCPUs (AMD EPYC)."]}